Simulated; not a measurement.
{"formula": "Tl2PbHfTe4", "space_group": "C2/c", "property": "orbital make-up of the electronic states", "method": {"name": "r²SCAN+rVV10, with Löwdin's projections of the states", "program": "our DFT code", "known_error": "In our tests on 61 crystals, our DFT code and VASP agreed within 0.05 eV on a centre and 1 point on a share nine times in ten, but another choice of orbitals often changes a share by 10 to 60% of itself, and typically moves a centre by 0.1 eV, or by 0.3 for an early metal's d and 0.7 for a metal's p."}, "notes": ["Our DFT code projects the states on free atoms' orbitals, made orthogonal by Löwdin's method, and our own script averages over energy, so counts and shares are approximate.", "A shell's centre is the mean energy of the middle 80% of its filled states, over all its element's atoms, and its marks are the means around their 10% and 90% points. Its count includes its share of the bonds, so a formally empty shell has one too.", "Energies are from the valence-band top, and states are counted down to −17 eV. A shell may have gaps between its marks, so its centre is a mean and needn't be a level. Weight in a distant band can pull a mark far out, and the centre too.", "The shares of the highest filled and the lowest empty state are means over any states that are degenerate with them. Those within 0.3 eV can differ, since a flatter band nearby can outweigh that state.", "The rest of the states lies in shells that aren't named, such as most elements' outer s, or in no orbital, as between the atoms. Most metals' empty p shells aren't projected on, so their neighbours' counts and shares take in part of that weight.", "The remaining notes are on the crystal's structure and ground state.", "The ground state's two gaps alone don't show whether spin–orbit coupling has inverted the bands.", "Without spin–orbit coupling, the gap in r²SCAN+rVV10 of a compound of Pb, Bi or Po can be far wider than the real one, as it is in PbTe and Bi₂Te₃.", "With spin–orbit coupling a gap in r²SCAN+rVV10 is usually too narrow, unless the bands are inverted, so it needn't be nearer the real one than the gap without."], "structure": {"cell": {"a": 16.699, "b": 8.987, "c": 7.492, "beta": 108.98}, "sites": [["Tl", "8f", 0.2474, 0.127, 0.2287], ["Pb", "4e", 0, 0.8773, 0.25], ["Hf", "4e", 0, 0.3743, 0.25], ["Te", "8f", 0.1028, 0.3959, 0.0034], ["Te", "8f", 0.1114, 0.1504, 0.4719]], "relaxed_in": "r²SCAN+rVV10", "starting_structure": "a guess, made by putting other elements into another crystal's structure, and relaxing or resizing it with learned potentials"}, "values": {"filled_shells": {"Tl 6s": {"electrons_per_atom": 1.9, "centre_eV": -5.57, "lower_mark_eV": -6.9, "upper_mark_eV": -1.8}, "Tl 6p": {"electrons_per_atom": 1.1, "centre_eV": null, "lower_mark_eV": null, "upper_mark_eV": -1.7}, "Pb 6s": {"electrons_per_atom": 1.9, "centre_eV": -8.16, "lower_mark_eV": -10.9, "upper_mark_eV": -2.5}, "Pb 6p": {"electrons_per_atom": 1.8, "centre_eV": null, "lower_mark_eV": null, "upper_mark_eV": -2.1}, "Hf 5d": {"electrons_per_atom": 2.7, "centre_eV": null, "lower_mark_eV": null, "upper_mark_eV": -1.5}, "Te 5s": {"electrons_per_atom": 1.7, "centre_eV": -11.49, "lower_mark_eV": -12.4, "upper_mark_eV": -8.8}, "Te 5p": {"electrons_per_atom": 4.4, "centre_eV": -2.86, "lower_mark_eV": -5.3, "upper_mark_eV": -1.3}}, "shares_within_0.3_eV_of_the_valence_band_top_percent": {"Te 5p": 70, "Tl 6s": 20, "Hf 5d": 3, "Tl 6p": 2, "Pb 6p": 1, "Te 5s": 1, "the rest": 1}, "shares_within_0.3_eV_of_the_conduction_band_bottom_percent": {"Hf 5d": 66, "Tl 6p": 12, "Te 5p": 7, "Pb 6p": 6, "Te 5s": 2, "the rest": 6}, "shares_of_the_highest_filled_state_percent": {"Te 5p": 75, "Tl 6s": 21, "Pb 6p": 2, "Te 5s": 1, "the rest": 1}, "shares_of_the_lowest_empty_state_percent": {"Tl 6p": 49, "Pb 6p": 25, "Te 5s": 14, "Te 5p": 5, "Hf 5d": 3, "the rest": 5}}, "ground_state": {"method": "r²SCAN+rVV10", "program": "our DFT code", "energy_above_hull_meV_per_atom": 0, "magnetic_order": "none"}, "notes_on_the_results": {"notes": ["Part of Tl 6p lies far down, among the s bands, which pull its lower mark down to −11.7 eV, and can pull its centre too, which comes out at −4.75 eV, so neither is given as a value.", "Part of Pb 6p lies far down, among the s bands, which pull its lower mark down to −11.1 eV, and can pull its centre too, which comes out at −4.14 eV, so neither is given as a value.", "Part of Hf 5d lies far down, among the s bands, which pull its lower mark down to −9.0 eV, and can pull its centre too, which comes out at −3.32 eV, so neither is given as a value.", "These states are calculated without spin–orbit coupling, which would split Hf 5d, Pb 6p, Te 5p and Tl 6p, and could mix or swap the make-up of the band edges."]}, "run_times": {"this_property": ["Our DFT code, r²SCAN+rVV10 single point with density of states (16 atoms, 4×4×4 k-mesh, 392-point k-mesh for the density of states): 79 s on 16 vCPUs (Intel Xeon)."]}}